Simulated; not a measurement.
{"formula": "InAs", "space_group": "F-43m", "property": "a dopant's or impurity's charge states, levels and formation energy", "of": {"defect": "interstitial P"}, "series": ["Guests between the atoms in InAs (F-43m)", "P between the atoms in different crystals"], "results": {"r²SCAN+rVV10": {"method": {"name": "r²SCAN+rVV10 supercell at one k-point, searched from several starting structures in PBEsol, corrected for its size, and set against HSE06's band edges, with the energies of the states that are stable or nearly so from a larger supercell of 128 atoms at four k-points", "program": "VASP 6.6.1 for the supercells and the alignment of the band edges, and our DFT code for the host's permittivities, gap in HSE06 and competing phases, with our own scripts for the search, the relaxations and the size correction", "known_error": "As it's run here, against 10 measured levels of interstitials (all in Si or Ge), this method was 0.08 eV off on average, or 7% of the gap (18% at worst), where guessing mid-gap is 27% off. Any that it didn't find in the gap (2) count as at its edge. That passed our mark. For impurities of all sorts it missed our pass mark in Ge, since it lacked over a fifth of the levels and it often mistook the change from one guest to another: 29 levels were 24% of the gap off on average, and mostly too high. The tests of the method as it's run here weren't blind: the calculation, and our rules for which values count, were refined after results on those cases had been seen, though nothing was fitted to them. Formation energies were checked only for 8 interstitial 3d metals in Si, and were 0.43 eV (16%) from measured ones on average, and mostly too low.", "formation_energies": "They are VASP's, all lowered by 0.05 eV, which is our DFT code's difference from it on single points at a charge of +1, each with its own elements. That is because VASP's PAW files here are lighter."}, "values": {"host_band_gap_in_HSE06_eV": 0.43, "stable_charges": [1, 0], "transition_levels": [{"charges": "+1/0", "rests_on": "a hydrogen-like model with r²SCAN's band mass", "above_valence_band_eV": 0.42, "below_conduction_band_eV": 0.0, "kind": "shallow donor"}], "formation_energy_with_fermi_level_at_valence_band_top_eV": {"+1": 2.16, "0": 2.58, "-1": 3.76}, "formation_energy_with_fermi_level_in_mid_gap_eV": 2.37, "growth_for_these_energies": {"favours_the_defect": "most", "chemical_potentials_from_elements_at_0_K_eV": {"P": 0.0}, "in_equilibrium_with": ["elemental P"]}}, "bader_charges": {"method": "Bader's partition of r²SCAN+rVV10's density in our DFT code, on VASP's structures and spins, in units of e. They are usually much smaller than formal charges.", "by_the_cell's_charge": {"+1": {"guest": -0.43, "nearest_neighbours": [{"element": "In", "count": 1, "mean_charge": 0.78, "in_the_perfect_crystal": 0.84}, {"element": "As", "count": 2, "mean_charge": -0.56, "in_the_perfect_crystal": -0.84}]}}}, "second_code": {"method": "Our DFT code repeated the stable states in r²SCAN+rVV10 as single points on VASP's structures and spins, with its own PAW files and its own energies of the elements. It then searched each for a lower electronic state, with the spin free and the atoms held. The structures, the band edges, any change in a larger supercell and any hydrogen-like estimate are taken from the first calculation, so those aren't checked.", "formation_energy_from_the_elements_in_mid_gap": {"VASP_eV": 2.42, "dft_eV": 2.37, "difference_as_percent": -2.0}, "search_by_charge": {"+1": "It found no state more than 0.05 eV lower."}}}, "HSE06": {"method": {"name": "HSE06 supercell at one k-point, with the atoms relaxed from where r²SCAN+rVV10 left them after a search in PBEsol, and corrected for its size, with r²SCAN+rVV10's changes of energy in a larger supercell of 128 atoms at four k-points", "program": "Our DFT code, after the semilocal runs in VASP 6.6.1, with our own scripts for the search, the relaxations and the size correction", "known_error": "As it's run here, against 9 measured levels of interstitials (all in Si or Ge), this method was 0.13 eV off on average, or 12% of the gap (28% at worst), where guessing mid-gap is 26% off. Any that it didn't find in the gap (2) count as at its edge. That missed our pass mark, since it lacked over a fifth of the levels. It gave no value for 1 more. For impurities of all sorts it missed our pass mark in Ge, since it lacked over a fifth of the levels and it often mistook the change from one guest to another: 30 levels were 24% of the gap off on average, and mostly too high. The tests of the method as it's run here weren't blind: the calculation, and our rules for which values count, were refined after results on those cases had been seen, though nothing was fitted to them."}, "values": {"host_band_gap_eV": 0.43, "stable_charges": [1, 0], "transition_levels": [{"charges": "+1/0", "rests_on": "a hydrogen-like model with r²SCAN's band mass", "above_valence_band_eV": 0.43, "below_conduction_band_eV": 0.0, "kind": "shallow donor"}]}}, "DD-RSH-CAM": {"method": {"name": "DD-RSH-CAM supercell at one k-point, with the atoms relaxed from where r²SCAN+rVV10 left them after a search in PBEsol, and corrected for its size, with r²SCAN+rVV10's changes of energy in a larger supercell of 128 atoms at four k-points", "program": "Our DFT code, after the semilocal runs in VASP 6.6.1, with our own scripts for the search, the relaxations and the size correction", "known_error": "As it's run here, against 9 measured levels of interstitials (all in Si or Ge), this method was 0.23 eV off on average, or 20% of the gap (54% at worst), and mostly too high, where guessing mid-gap is 26% off. Any that it didn't find in the gap (2) count as at its edge. That missed our pass mark, since it lacked over a fifth of the levels. It gave no value for 1 more. For impurities of all sorts it missed our pass mark in Ge, since it lacked over a fifth of the levels and it often mistook the change from one guest to another: 30 levels were 23% of the gap off on average, and mostly too high. The tests of the method as it's run here weren't blind: the calculation, and our rules for which values count, were refined after results on those cases had been seen, though nothing was fitted to them."}, "values": {"host_band_gap_eV": 0.53, "stable_charges": [1, 0], "transition_levels": [{"charges": "+1/0", "rests_on": "a hydrogen-like model with r²SCAN's band mass", "above_valence_band_eV": 0.53, "below_conduction_band_eV": 0.0, "kind": "shallow donor"}]}}}, "agreement": "The functionals r²SCAN+rVV10, HSE06 and DD-RSH-CAM agree that this defect can turn positive (a donor level), and that it is stable at a charge of +1 and 0. A level counts here however deep it is, and needn't dope the crystal. The one level that can be compared is (+1/0): r²SCAN+rVV10, HSE06 and DD-RSH-CAM make it shallow by the same hydrogen-like model, and differ by 2% of the gap. These results aren't independent: the hybrids start from r²SCAN+rVV10's structures and spins, or from each other's, and try no other charge, and r²SCAN+rVV10 takes HSE06's band edges.", "formation_energy_from_the_elements_in_mid_gap": {"about": "The guest comes from its element at 0 K, and any atom that it replaces returns to its own, so no compound limits their chemical potentials. The Fermi level is in the middle of HSE06's gap, and each method has its own lowest charge there. The elements have r²SCAN's structures and magnetic orders in each method, but for weak moments and moves worth under 0.05 eV, and any change that r²SCAN found in a larger supercell is added in each. Unless it's noted otherwise, the r²SCAN and rev-vdW-DF2 values are VASP's, shifted by our DFT code's difference from it on single points in r²SCAN. The HSE06 value comes from the same code and supercells as its levels, with no dispersion forces. The rev-vdW-DF2 value comes from single points in VASP on r²SCAN's structures and spins, at each charge within 0.5 eV of the lowest in r²SCAN. HSE06's and rev-vdW-DF2's formation energies haven't been checked against measurements.", "r²SCAN+rVV10": {"program": "VASP, shifted towards our DFT code", "charge": 1, "energy_eV": 2.37}, "HSE06": {"program": "our DFT code", "charge": 1, "energy_eV": 2.47, "by_charge_with_fermi_level_at_valence_band_top_eV": {"+1": 2.26}}, "rev-vdW-DF2": {"program": "VASP, shifted towards our DFT code", "charge": 1, "energy_eV": 2.19}, "agreement": {"on_the_sign": "they agree", "spread_eV": 0.28, "spread_as_percent_of_the_mean_size": 12}}, "explaining_quantities": {"about": "These are for the first supercell, and the charges that came out stable, except those whose energy is only an estimate. Each functional relaxes from the last one's structure, and stops once it's predicted to gain under 8 meV more (16 in r²SCAN, after its first step), so distances may be a few hundredths of an Å off its own minimum, or still the last one's. One k-point can split bonds that should be equal, by as much as 6% for a soft centre in a narrow gap, and so a splitting of that size doesn't show a real distortion. A guest's move off its site may be false too. Orbitals are Kohn–Sham ones at the supercell's one k-point, which misses the band edges, and count from that functional's own valence-band top with no correction for the cell's charge, so they aren't transition levels. The nearest atoms needn't all be bonded.", "host_band_edges_on_r²SCAN+rVV10's_structure_with_the_mean_potentials_aligned": {"r²SCAN+rVV10": {"valence_band_top_eV": 0.0, "conduction_band_bottom_eV": 0.13}, "HSE06": {"valence_band_top_eV": -0.16, "conduction_band_bottom_eV": 0.26}}, "host_static_permittivity_in_HSE06_principal_values": [14.7, 14.7, 14.7], "r²SCAN+rVV10": {"moments_and_shares": "within VASP's atomic spheres", "by_charge": {"+1": {"nearest_atoms_Å": {"As": [2.31, 2.4], "In": [2.43, 3.14]}, "largest_move_of_a_host_atom_Å": 1.04, "the_cell's_moment_μB": 0, "highest_filled_orbital": {"eV": -0.15, "percent_on_the_guest": 5}, "lowest_empty_orbital": {"eV": 1.18, "percent_on_the_guest": 14}}}}, "HSE06": {"moments_and_shares": "Hirshfeld's and Voronoi's, in our DFT code", "by_charge": {"+1": {"nearest_atoms_Å": {"As": [2.32, 2.38], "In": [2.42, 3.15]}, "largest_move_of_a_host_atom_Å": 1.04, "the_cell's_moment_μB": 0, "highest_filled_orbital": {"eV": -0.2, "percent_on_the_guest": 12}, "lowest_empty_orbital": {"eV": 1.63, "percent_on_the_guest": 14}}}}, "DD-RSH-CAM": {"moments_and_shares": "Hirshfeld's and Voronoi's, in our DFT code", "by_charge": {"+1": {"nearest_atoms_Å": {"As": [2.31, 2.39], "In": [2.44, 3.14]}, "largest_move_of_a_host_atom_Å": 1.04, "the_cell's_moment_μB": 0, "highest_filled_orbital": {"eV": -0.19, "percent_on_the_guest": 13}, "lowest_empty_orbital": {"eV": 1.64, "percent_on_the_guest": 15}}}}}, "structure": {"host": {"relaxed_in": "r²SCAN+rVV10", "relaxed_by": "our DFT code", "cell": {"a": 6.082}, "sites": [["In", "4a", 0, 0, 0], ["As", "4c", 0.25, 0.25, 0.25]], "starting_structure": "a measured one from the Crystallography Open Database"}, "defect_in_r²SCAN+rVV10": {"supercell_vectors_Å": [[9.123, 0.0, -9.123], [0.0, 9.123, -9.123], [9.123, 9.123, 0.0]], "the_16_nearest_atoms_from_the_guest_by_charge_Å": {"+1": [["As", -0.67, -0.63, 2.12], ["As", -0.39, 2.22, -0.83], ["In", 2.22, 0.89, 0.44], ["In", -2.1, -2.25, 0.61], ["In", 1.12, -1.98, -2.29], ["In", -1.97, 0.88, -2.49], ["As", 3.22, -0.76, -1.24], ["As", -3.48, -0.65, -0.96], ["As", -0.37, -3.61, -0.86], ["As", -0.35, -0.58, -3.96], ["In", -1.92, 1.1, 3.62], ["In", 1.14, -2.07, 3.55], ["In", -1.84, 3.86, 0.67], ["As", 2.84, 2.55, 2.23], ["In", 1.3, 3.8, -2.38], ["As", -3.52, 2.47, 2.1]]}}}, "notes": {"on all the methods": ["Charges from +1 to −3 were calculated, in a supercell of 54 atoms whose images lie 12.9 Å apart. There, at one mean-value k-point, away from Γ, VASP relaxed 56 defect structures with PBEsol, and then, with r²SCAN+rVV10, the best at each charge that the defect held. A relaxation stops, often at its first step in the second functional, once it is predicted to gain under 4 meV more in the first or 8 meV in the second (16 after its first step), and that gain is counted. One that runs out of steps may have up to 50 meV left. The size correction (after Kumagai and Oba) uses a static permittivity of 14.7, from our DFT code's perturbation theory with HSE06. Of the structures in PBEsol, 24 began from random places, at charges of +1 and 0. Where PBEsol left other forms near the best there, the lowest few were relaxed in r²SCAN+rVV10 too. Last, seven in PBEsol began from the best structure of a nearby charge. That stage found no clearly lower state that is counted. Since the first supercell's size can decide between close structures, three more of them, at a charge of +1, were relaxed in r²SCAN+rVV10 in a larger one too. So was one that came of relaxing a winner's structure at a nearby charge in the first supercell, at a charge of 0. For the charge +1 such a structure lies 0.23 eV (54% of HSE06's gap) below the earlier choice there, and 0.04 eV above it in the first supercell. It takes that one's place in both cells. A structure that was replaced didn't go on to the hybrids, in which it could be the lower.", "Only its likeliest places and some random ones were calculated, so a lower one may have been missed.", "A guest that takes a host atom's site, and leaves that atom between the others, can count as this defect too, but the search often misses such forms. The values aren't compared with those of the two as separate defects, which may cost less.", "With so narrow a gap in r²SCAN the bands are far from parabolic, so the band mass is rough, and so is a shallow level's depth.", "Only the nearest neighbours are listed, so longer bonds may be left out.", "Every value leaves out spin–orbit coupling, which in r²SCAN+rVV10 narrows the host's gap by 0.11 eV (80%).", "The host was relaxed with its symmetry kept. On a coarser k-mesh that both codes took, VASP's gap with the supercell's PAW files differs from our DFT code's in HSE06 by −0.006 eV (−1.5%), and in DD-RSH-CAM by −0.042 eV (−7.8%). The conduction-band bottom is set by our DFT code's gap, so depths below it from VASP's cells would change by as much against VASP's own.", "DD-RSH-CAM's share of exact exchange comes from the electronic permittivity in HSE06, since r²SCAN nearly closes the gap, and wasn't made self-consistent. Fitted to the screening in the random-phase approximation on r²SCAN's bands, its inverse range is 1.17 Å⁻¹.", "Spin–orbit coupling closes the host's gap in r²SCAN, or nearly does, and may invert its bands, so that gap's change may understate how far the edges move.", "The search can still miss a lower structure. In 91 settled defects of a random sample, twelve further random starting structures at each charge that they held lowered the least energy at some Fermi level by over 0.1 eV in 11, in r²SCAN's first supercell. The median of those falls was 0.4 eV (17% of the gap), and the largest 1.9 eV. Counting unstable charges too, 27 of 424 states fell by over 0.1 eV. This record's values include no such further random structures.", "To scale any error here, 0.1 eV is 23% of this crystal's gap in HSE06. The tests and other runs of ours that the methods' notes cite mostly used earlier builds of the programs."], "on r²SCAN+rVV10": ["Aligned by the mean electrostatic potential, HSE06's valence-band top lies 0.16 eV below r²SCAN+rVV10's, and its conduction-band bottom 0.14 eV above r²SCAN+rVV10's, whose gap is 0.13 eV with the supercell's settings. Unless it is said below, a deep level stays put while those edges move, so its depth changes by that edge's shift.", "With r²SCAN+rVV10, VASP also relaxed the states that are stable or nearly so in a larger supercell, of 128 atoms whose images lie 17.2 Å apart, and corrected them likewise. That changed their energies by +0.01 eV at +1 and +0.19 eV at 0. In that cell they and the perfect crystal were last relaxed with four k-points in place of one, which by itself changed their energies by up to 0.10 eV. The results include those changes, while the structures are the first cell's. Any other charge takes the change of the nearest one that was repeated, or of that one's earlier structure where the larger cell chose another. Counting from the valence-band top, and with the structures that the larger cell chose, the first cell alone gave (+1/0) shallow, under 0.01 eV from the conduction-band bottom by a hydrogen-like model.", "The level (+1/0) is shallow: no deeper state of its electron was found by a search that began in PBEsol, and a hydrogen-like model with a calculated band mass of 0.046 free-electron masses binds it by under 0.01 eV. No negative state was found to be stable in the gap (though the crossing (+1/−1) lies only 0.38 eV inside the conduction band).", "At a charge of +1, it has 2 As at 2.31 to 2.40 Å and 1 In at 2.43 Å, and one In atom has moved 1.0 Å away from it.", "At a charge of −1 it or the atoms near it can rearrange, but the best such structure that was found misses being stable by 0.75 eV where it comes nearest: it has 3 In at 2.42 to 2.67 Å and 1 As at 2.61 Å, and one As atom has moved 1.4 Å away from it.", "With the Fermi level at the valence-band top, the formation energy is 6.72 eV at a charge of −2 and 8.67 eV at −3. By these runs those charges are never stable, and in a larger cell the defect may not keep them.", "The chemical potentials rest on energies at 0 K in r²SCAN+rVV10, by our DFT code, of the elements, the host and any competing phases, each relaxed within its symmetry and searched for lower magnetic states in small cells. Those phases were picked from lists of known and predicted crystals by earlier calculations and learned potentials' estimates, so one may have been missed. Unmeasured cells that seem to be only the host with a little of the guest weren't counted."], "on HSE06": ["Our DFT code then relaxed the perfect cell and five of the defect's structures in HSE06, on the same lattice but without dispersion forces. The perfect cell's atoms hardly moved. The valence-band top is the perfect cell's highest level, moved by HSE06's step from its k-point to the true top, and the gap of 0.4 eV is HSE06's by our DFT code.", "At each structure's end our DFT code searched for a lower electronic state, with the net spin free. The atoms were held in that search, so it can miss a state that is lower only once they have moved. For the states that count it found none more than 0.03 eV lower.", "With r²SCAN+rVV10, VASP also relaxed the states that are stable or nearly so in a larger supercell, of 128 atoms whose images lie 17.2 Å apart, and corrected them likewise. That changed their energies by +0.01 eV at +1 and +0.19 eV at 0. In that cell they and the perfect crystal were last relaxed with four k-points in place of one, which by itself changed their energies by up to 0.10 eV. HSE06 wasn't run in that cell, and its energies at those charges are given the same changes. Any other charge takes the change of the nearest one that was repeated, or of that one's earlier structure where the larger cell chose another.", "As the Fermi level rises through the gap, the defect's charge goes from +1 to 0. (+1/0) is shallow: no deeper state of its electron was found, and a hydrogen-like model with a calculated band mass of 0.046 free-electron masses binds it by under 0.01 eV. No negative state was found to be stable in the gap (though the crossing (+1/−1) lies only 0.43 eV inside the conduction band).", "Counting from the valence-band top, the study from r²SCAN+rVV10's energies, in the same gap, has (+1/0) shallow, under 0.01 eV from the conduction-band bottom by a hydrogen-like model.", "At a charge of +1, it has 2 As at 2.32 to 2.38 Å and 1 In at 2.42 Å, and one In atom has moved 1.0 Å away from it.", "The defect's own relaxation in HSE06 gained 0.03 eV at +1, 0.03 eV at 0, 0.03 eV at −1, 0.01 eV at −2 and 0.00 eV at −3.", "A shallow level's depth isn't the hybrid's own, since the model takes the mass and permittivity that the study in r²SCAN used."], "on DD-RSH-CAM": ["Our DFT code then relaxed the perfect cell and five of the defect's structures in DD-RSH-CAM, on the same lattice but without dispersion forces. The perfect cell's atoms hardly moved. The valence-band top is the perfect cell's highest level, moved by DD-RSH-CAM's step from its k-point to the true top, and the gap of 0.5 eV is DD-RSH-CAM's by our DFT code. DD-RSH-CAM's share of exact exchange falls from 100% at short range to 8% at long range, which is the inverse of the crystal's electronic permittivity, and is half way between at 0.4 Å.", "At each structure's end our DFT code searched for a lower electronic state, with the net spin free. The atoms were held in that search, so it can miss a state that is lower only once they have moved. For the states that count it found none more than 0.03 eV lower.", "With r²SCAN+rVV10, VASP also relaxed the states that are stable or nearly so in a larger supercell, of 128 atoms whose images lie 17.2 Å apart, and corrected them likewise. That changed their energies by +0.01 eV at +1 and +0.19 eV at 0. In that cell they and the perfect crystal were last relaxed with four k-points in place of one, which by itself changed their energies by up to 0.10 eV. DD-RSH-CAM wasn't run in that cell, and its energies at those charges are given the same changes. Any other charge takes the change of the nearest one that was repeated, or of that one's earlier structure where the larger cell chose another.", "As the Fermi level rises through the gap, the defect's charge goes from +1 to 0. (+1/0) is shallow: no deeper state of its electron was found, and a hydrogen-like model with a calculated band mass of 0.046 free-electron masses binds it by under 0.01 eV. No negative state was found to be stable in the gap (though the crossing (+1/−1) lies only 0.34 eV inside the conduction band).", "Counting from the valence-band top, the study from r²SCAN+rVV10's energies, in HSE06's gap of 0.4 eV, has (+1/0) shallow, under 0.01 eV from the conduction-band bottom by a hydrogen-like model.", "At a charge of +1, it has 2 As at 2.31 to 2.39 Å and 1 In at 2.44 Å, and one In atom has moved 1.0 Å away from it.", "At a charge of −1 it can rearrange, but the best such structure that was found misses being stable by 0.68 eV where it comes nearest: it has 3 In at 2.43 to 2.66 Å and 1 As at 2.59 Å, and one As atom has moved 1.4 Å away from it.", "The defect's own relaxation in DD-RSH-CAM gained 0.01 eV at +1, 0.02 eV at 0, 0.01 eV at −1, 0.00 eV at −2 and 0.00 eV at −3.", "A shallow level's depth isn't the hybrid's own, since the model takes the mass and permittivity that the study in r²SCAN used."]}, "run_times": ["HSE06 single point, with a search for lower states, in our DFT code (54 atoms): 255 s on 8 vCPUs (AMD EPYC).", "HSE06 relaxation, with a search for lower states, in our DFT code, 2 runs (54 to 55 atoms): 146 to 776 s each on 8 vCPUs (AMD EPYC, Intel Xeon).", "HSE06 band edges of the host in our DFT code (2 atoms): 5 s on 16 vCPUs (AMD EPYC).", "HSE06 relaxation, with a search for lower states, in our DFT code, 4 runs (55 atoms): 13 to 19 s each on one H200.", "DD-RSH-CAM single point, with a search for lower states, in our DFT code (54 atoms): 230 s on 8 vCPUs (AMD EPYC).", "DD-RSH-CAM relaxation, with a search for lower states, in our DFT code, 2 runs (54 to 55 atoms): 110 to 418 s each on 8 vCPUs (AMD EPYC).", "DD-RSH-CAM band edges of the host in our DFT code (2 atoms): 8 s on 16 vCPUs (AMD EPYC).", "DD-RSH-CAM relaxation, with a search for lower states, in our DFT code, 4 runs (55 atoms): 18 to 27 s each on one H200.", "HSE06 single point of a reference in our DFT code (4 atoms): 9 s on 8 vCPUs (AMD EPYC).", "r²SCAN+rVV10 single point, with a search for lower states, in our DFT code, 2 runs (54 to 55 atoms): 44 to 161 s each on 8 vCPUs (AMD EPYC, Intel Xeon).", "r²SCAN+rVV10 single point of a reference in our DFT code (4 atoms): 6 s on 8 vCPUs (Intel Xeon)."]}